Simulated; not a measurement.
{"formula": "MgZnV4O10", "space_group": "Amm2", "property": "Bader charges", "method": {"name": "r²SCAN+U (U = 1 eV on V), with Bader's analysis of the density", "program": "our DFT code", "known_error": "In our tests on over 100 crystals, our DFT code's and VASP's mean charges of an element differed by 0.01 e in the median, and by about 0.3 e at most, in perchlorates, where our DFT code's match a calculation with all the electrons."}, "notes": ["Sites are numbered by element in the order of the structure's list, and are given only where an element's atoms differ by 0.05 e or more.", "A Bader charge is not an oxidation state: in a salt it's usually smaller, and in an alloy it also counts how the atoms share the space.", "Our own script averages the atoms' charges, and gives any maximum of the density on a bond between two like atoms of a non-metal or metalloid to those atoms.", "The remaining notes are on the crystal's structure and ground state.", "r²SCAN+U can choose the wrong magnetic order, or give one to a crystal that really has none.", "A U can give moments to a compound with one d electron that really has none, as it does the metal SrVO₃, and VO₂, whose ions really pair."], "caution": "The crystal's structure or ground state is in some doubt; see the notes after the results.", "structure": {"cell": {"a": 11.125, "b": 3.639, "c": 10.029}, "sites": [["Mg", "2a", 0, 0, 0], ["Zn", "2b", 0.5, 0, 0.2128], ["V", "4c", 0.1513, 0, 0.3089], ["V", "4c", 0.3466, 0, 0.9071], ["O", "2a", 0, 0, 0.4112], ["O", "2b", 0.5, 0, 0.8049], ["O", "4c", 0.1221, 0, 0.1503], ["O", "4c", 0.1723, 0, 0.8748], ["O", "4c", 0.3243, 0, 0.3437], ["O", "4c", 0.3781, 0, 0.0654]], "relaxed_in": "r²SCAN+U (U = 1 eV on V)", "starting_structure": "a calculated one from the Materials Project"}, "values": {"mean_charges_e": {"Mg": 1.77, "Zn": 1.42, "V": 2.13, "O": -1.17}, "charges_of_unlike_sites_e": {"O1": -1.41, "O2": -1.26, "O3": -1.04, "O4": -1.27, "O5": -1.23, "O6": -0.97}, "mean_basin_volumes_Å3": {"Mg": 4.9, "Zn": 9.7, "V": 8.0, "O": 15.5}}, "ground_state": {"method": "r²SCAN+U", "program": "our DFT code", "energy_above_hull_meV_per_atom": 25, "magnetic_order": "antiferromagnetic"}, "notes_on_the_results": {"notes": ["The remaining notes are on the crystal's structure and ground state.", "Learned potentials relaxed some other structures of this formula and put them higher, and DFT didn't calculate them, so one may still be lower."]}, "run_times": {"this_property": ["Our DFT code, r²SCAN+U single point with Bader charges (16 atoms, 192 k-points, spin-polarised): 37 s on 16 vCPUs (AMD EPYC)."]}}